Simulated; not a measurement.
{"material": "amorphous Si₅₄Al₂₄Y₂₂ oxynitride with 18% N", "nominal_atomic_percent": {"Al": 9.15, "N": 11.14, "O": 50.75, "Si": 20.58, "Y": 8.38}, "how_its_cells_were_made": "The learned potential PET-MAD-S 1.6 cooled 6 melts of about 99 atoms (starting temperature 3900 to 4500 K) at 86 to 99 K/ps, with its pressure corrected to DFT's, to 45% of their starting temperature, and then to 300 K in a few ps. VASP, in r²SCAN+rVV10 without spin, then relaxed each glass's atoms and volume at 0 K. Springs kept the hot anions from pairing. So fast a quench leaves more disorder than a real glass has, and the composition may really crystallise or unmix.", "cell": "Number 6 of 6. One cell's values scatter about the glass's.", "atoms_in_the_cell": {"Al": 8, "N": 11, "O": 51, "Si": 21, "Y": 9}, "structure": {"method": "A learned potential's quench, last relaxed in r²SCAN+rVV10 by our DFT code.", "cubic_cell_side_angstrom": 10.954, "positions_angstrom": {"Al": [[7.13, 1.98, 1.67], [6.69, 3.64, 9.79], [1.89, 7.58, 5.24], [0.89, 5.96, 2.76], [1.79, 8.57, 2.26], [6.83, 7.73, 5.49], [3.16, 3.02, 3.22], [3.96, 9.21, 0.81]], "N": [[6.37, 6.12, 1.98], [9.38, 10.46, 1.47], [3.14, 8.38, 6.43], [7.86, 6.7, 4.41], [7.6, 8.45, 0.61], [7.28, 9.53, 5.39], [10.5, 1.59, 3.34], [2.21, 7.17, 3.42], [10.21, 4.83, 7.62], [0.5, 1.34, 0.73], [1.77, 1.45, 9.37]], "O": [[5.92, 7.57, 7.06], [6.19, 4.82, 4.14], [5.23, 10.8, 3.74], [5.32, 8.27, 4.56], [9.9, 7.25, 6.04], [10.95, 7.96, 1.5], [0.55, 2.31, 7.02], [8.85, 2.14, 1.26], [6.76, 0.26, 1.24], [0.68, 9.91, 2.74], [4.15, 10.42, 10.56], [0.41, 9.37, 9.62], [2.38, 8.47, 0.53], [1.28, 5.97, 5.99], [9.53, 8.75, 3.7], [1.34, 5.72, 1.02], [3.14, 2.55, 7.27], [4.75, 10.43, 6.24], [9.95, 6.02, 10.31], [8.22, 6.47, 8.43], [8.63, 9.25, 7.69], [6.48, 2.37, 3.22], [2.07, 0.05, 7.07], [5.49, 4.75, 9.29], [3.34, 4.55, 2.32], [5.0, 8.16, 1.65], [7.31, 0.54, 7.08], [6.31, 2.65, 0.23], [8.48, 4.57, 2.59], [1.75, 3.05, 4.33], [3.2, 9.87, 2.3], [3.88, 6.65, 8.41], [2.77, 10.75, 4.67], [0.32, 4.19, 2.64], [7.6, 10.46, 9.98], [0.06, 3.59, 10.16], [0.85, 8.98, 5.51], [0.42, 7.18, 8.12], [5.68, 7.16, 10.34], [6.53, 2.8, 5.89], [9.75, 10.82, 6.12], [10.48, 6.34, 3.69], [4.09, 6.0, 5.78], [4.3, 3.24, 4.56], [6.53, 2.38, 8.55], [10.33, 3.65, 5.19], [3.55, 5.71, 10.82], [8.83, 2.62, 7.18], [3.41, 1.45, 2.59], [2.42, 3.29, 0.26], [8.33, 4.19, 9.8]], "Si": [[4.3, 7.21, 6.9], [3.69, 0.07, 3.32], [2.66, 4.76, 0.83], [7.87, 10.11, 0.65], [3.16, 10.06, 6.19], [10.22, 3.33, 6.79], [10.19, 9.19, 2.28], [9.45, 7.26, 4.44], [0.12, 3.1, 3.83], [4.67, 6.02, 9.69], [7.39, 5.55, 3.19], [5.94, 3.24, 4.44], [7.3, 2.14, 7.14], [9.2, 5.35, 9.01], [8.26, 10.31, 6.51], [10.12, 1.15, 1.71], [5.69, 9.85, 4.98], [6.33, 7.44, 1.0], [10.89, 6.23, 6.91], [1.92, 1.64, 7.75], [1.1, 2.47, 10.56]], "Y": [[7.36, 8.24, 9.12], [5.84, 0.76, 10.1], [9.72, 4.28, 0.83], [0.74, 7.32, 10.34], [1.66, 10.66, 10.71], [0.41, 0.02, 4.7], [4.53, 6.51, 3.36], [2.82, 4.19, 6.04], [10.85, 9.26, 7.53]]}}, "density": {"method": "The volume that VASP's r²SCAN+rVV10 gave after the learned potential's quench.", "known_error": "It was 4% from the measured density (root mean square) in 45 oxide glasses and dense films.", "g_per_cm3": 3.25}, "thermal_conductivity": {"method": "Calculated by the harmonic theory of Allen and Feldman, in r²SCAN+rVV10 without spin, by our plane-wave PAW DFT code. That relaxed the cell's atoms again at its volume, to 0.003 eV/Å, and found its force constants by perturbation theory, at 500 eV and Γ. They were interpolated to 4×4×4 wavevectors, with the long-ranged forces of the Born charges. A mode's diffusivity sums its couplings to the others by the heat flux, and we gave that sum's delta function a Gaussian's standard deviation of 1.4 meV, which is four spacings of the lower half of the modes. The modes have Bose–Einstein statistics, and the structure is frozen at every temperature. Anharmonicity, the long free paths of sound waves, any electrons' heat and a film's interfaces are left out.", "known_error": "It usually reads low, and it failed its check on films. For about 55 bulk oxide glasses at room temperature, it gave a median 0.8 of the measured value, and 0.65 to 1.1 for eight in ten. About a quarter of those were measured as diffusivities, which we multiplied by our own heat capacities. For 19 oxide and nitride films the median was 0.8 too, but that range was 0.5 to 1.6, and it predicted the changes between one laboratory's films no better than assuming none. In–Zn and In–Ga–Zn oxides read 0.45 to 0.75, and no oxide of Hf or Zr could be checked. Other temperatures are nearly unchecked, and the cold values can be much lower still, as Si₃N₄'s was at 100 K.", "at_300_k_w_per_m_k": 0.902, "along_x_y_and_z_at_300_k_w_per_m_k": [0.861, 0.924, 0.92], "by_temperature_w_per_m_k": {"100 K": 0.421, "150 K": 0.601, "200 K": 0.733, "250 K": 0.83, "300 K": 0.902, "400 K": 0.998, "500 K": 1.06, "600 K": 1.09}}, "dielectric_response": {"method": "Perturbation theory in r²SCAN+rVV10 by our DFT code, on a shifted 2×2×2 mesh, with the ions' part from the harmonic modes at Γ. One soft mode can dominate that part in a cell.", "known_error": "These weren't themselves checked against measurements. In 356 oxide cells both constants were a median 2% above those of a method in VASP, whose static constant erred by about 25% against measured oxides. That one was 1.6 to 1.8 times too high for five of nine films with much La or Zr, and only 0.4 to 0.6 of the four highest measured constants, those of Nb₂O₅, SrTa₂O₆, LaLuO₃ and a bismuth borate.", "electronic_dielectric_constant": 2.97, "static_dielectric_constant": 8.35, "mean_born_charges_e": {"Al": 2.67, "N": -2.22, "O": -1.91, "Si": 3.24, "Y": 3.59}}, "run_times": ["r²SCAN+rVV10 relaxation, perturbation theory with a field and Allen–Feldman sums in our DFT code (100 atoms): 415 s on 16 vCPUs (AMD EPYC)."]}